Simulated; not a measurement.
{"formula": "Bi5CuS8", "space_group": "C2", "property": "Seebeck coefficient against doping and temperature", "of": {"carriers": "electrons"}, "method": {"name": "Boltzmann equation at a constant relaxation time, on HSE06's bands with spin–orbit coupling, as our own script fitted them to its levels and r²SCAN's", "program": "The DFT code and BoltzTraP2 26.3.1", "known_error": "In our tests on five undoped semimetals at 300 K, it had the wrong sign in two, and missed the measured coefficients by 8 to 79 μV/K, while it gave another, Fe₂VAl, a false gap of about 1 eV. In later tests with the DFT code on ScAs and WSi₂, whose bands overlap by over 1 eV, it had the right signs, and missed their small coefficients by up to 7 μV/K. In our tests on 16 doped crystals with gaps under 1 eV in r²SCAN, it missed 66 measured coefficients by 20 μV/K in the median, and nine in ten by under 70."}, "notes": ["BoltzTraP2 interpolated the bands from 241 k-points that symmetry leaves distinct, and misses further points near the edges by about 2 meV.", "The undoped values hang on the gap, and the coefficient above all on the assumption that electrons and holes have the same relaxation time. At 300 K they hold only for a perfect crystal, since a real one's defects can outnumber so few carriers.", "Each mass is that of one parabolic band with as many electrons and the same conductivity or Seebeck coefficient. Those are of the electrons alone, and count the undoped crystal's own among them.", "While one sign of carrier conducts, the coefficient depends on how the relaxation time changes with energy, and not on its length. The second set of values has scattering in proportion to the density of states, which in doped crystals missed measurements by more, nearly always falling short, and sometimes had the wrong sign.", "The highest power factor is sought among the dopings of 10¹⁷ to 10²¹ per cm³ that give the coefficient the carriers' own sign, and leave the Fermi level within 0.5 eV of the gap.", "Doping only moves the Fermi level in the static crystal's bands, which is crude at 10²¹ per cm³. Phonon drag and polarons are left out, and whether the crystal can be so doped or so heated isn't calculated.", "The remaining notes are on the crystal's structure and ground state.", "r²SCAN puts Cu's and Ag's filled d levels too high, so such a compound's gap is typically 0.6 to 1.1 eV too narrow, and can close.", "With spin–orbit coupling a gap in r²SCAN is usually too narrow, so it needn't be nearer the real one than the gap without."], "caution": "Some of these results are doubtful; see the notes after them.", "structure": {"cell": {"a": 13.155, "b": 4.054, "c": 14.283, "beta": 114.47}, "sites": [["Bi", "2a", 0, 0, 0], ["Bi", "4c", 0.1561, 0.5033, 0.8447], ["Bi", "4c", 0.2154, 0.5461, 0.3655], ["Cu", "2b", 0, 0.7221, 0.5], ["S", "4c", 0.0061, 0.9959, 0.8052], ["S", "4c", 0.1259, 1.0018, 0.4523], ["S", "4c", 0.1424, 0.5185, 0.6531], ["S", "4c", 0.1631, 0.4933, 0.0681]], "relaxed_in": "r²SCAN", "starting_structure": "a calculated one from the Materials Project"}, "values": {"net_doping_per_cm3": [1e+18, 1e+19, 1e+20, 1e+21], "seebeck_coefficient_microvolt_per_K": {"300 K": [-353, -170, -44, null], "600 K": [-210, -241, -85, null], "900 K": [-110, -172, -117, null]}, "seebeck_coefficient_with_scattering_by_density_of_states_microvolt_per_K": {"300 K": [-295, -112, -29, null], "600 K": [-294, -194, -57, null], "900 K": [-220, -201, -82, null]}, "seebeck_coefficient_by_axis_microvolt_per_K": {"best conducting": {"300 K": [-356, -175, -45, null], "600 K": [-288, -249, -88, null], "900 K": [-188, -215, -121, null]}, "second": {"300 K": [-357, -174, -45, null], "600 K": [-109, -236, -84, null], "900 K": [-16, -114, -112, null]}, "third": {"300 K": [-312, -117, 4, null], "600 K": [-9, -155, -17, null], "900 K": [143, 39, -43, null]}}, "conductivity_over_relaxation_time_1e18_per_ohm_m_s": {"300 K": [0.11, 1.1, 8.1, null], "600 K": [0.27, 0.98, 7.7, null], "900 K": [1.1, 1.5, 7.2, null]}, "conductivity_over_relaxation_time_by_axis_1e18_per_ohm_m_s": {"best conducting": {"300 K": [0.21, 2.1, 16, null], "600 K": [0.48, 1.9, 16, null], "900 K": [2.0, 2.8, 15, null]}, "second": {"300 K": [0.096, 0.95, 7.5, null], "600 K": [0.27, 0.88, 7.0, null], "900 K": [1.2, 1.4, 6.5, null]}, "third": {"300 K": [0.026, 0.21, 0.41, null], "600 K": [0.048, 0.13, 0.4, null], "900 K": [0.17, 0.18, 0.37, null]}}, "undoped_seebeck_coefficient_microvolt_per_K": {"300 K": -271, "600 K": -143, "900 K": -100}, "undoped_seebeck_coefficient_with_scattering_by_density_of_states_microvolt_per_K": {"300 K": -545, "600 K": -302, "900 K": -221}, "undoped_seebeck_coefficient_by_axis_microvolt_per_K": {"best conducting": {"300 K": -462, "600 K": -254, "900 K": -183}, "second": {"300 K": -37, "600 K": -11, "900 K": -2}, "third": {"300 K": -66, "600 K": 84, "900 K": 155}}, "undoped_conductivity_over_relaxation_time_1e18_per_ohm_m_s": {"300 K": 0.0034, "600 K": 0.23, "900 K": 1.1}, "undoped_conductivity_over_relaxation_time_by_axis_1e18_per_ohm_m_s": {"best conducting": {"300 K": 0.0056, "600 K": 0.39, "900 K": 1.9}, "second": {"300 K": 0.0037, "600 K": 0.25, "900 K": 1.2}, "third": {"300 K": 0.00096, "600 K": 0.045, "900 K": 0.17}}, "undoped_carriers_of_each_sign_per_cm3": {"300 K": 2.2e+16, "600 K": 1.7e+18, "900 K": 9.7e+18}, "fermi_level_above_the_conduction_band_bottom_eV": {"300 K": [-0.04, 0.03, 0.19, null], "600 K": [-0.1, -0.01, 0.18, null], "900 K": [-0.08, -0.04, 0.16, null]}, "conductivity_mass_in_electron_masses": {"300 K": [0.25, 0.26, 0.35, null], "600 K": [0.29, 0.3, 0.37, null], "900 K": [0.33, 0.34, 0.39, null]}, "seebeck_mass_in_electron_masses": {"300 K": [0.34, 0.34, 0.32, null], "600 K": [0.34, 0.34, 0.32, null], "900 K": [0.33, 0.33, 0.32, null]}, "highest_power_factor_over_relaxation_time_1e10_W_per_m_K2_s": {"300 K": 3.3, "600 K": 7.4, "900 K": 10}, "doping_at_that_power_factor_per_cm3": {"300 K": 2e+19, "600 K": 3e+19, "900 K": 7e+19}, "seebeck_coefficient_at_that_power_factor_microvolt_per_K": {"300 K": -131, "600 K": -156, "900 K": -143}, "gap_of_these_bands_eV": 0.32}, "ground_state": {"method": "r²SCAN", "program": "dft", "energy_above_hull_meV_per_atom": 11, "magnetic_order": "none"}, "notes_on_the_results": {"notes": ["The bands are r²SCAN's, corrected by a fit to HSE06's own levels at 48 k-points. Near the edges the fit misses a point that is left out of it by about 10 meV, on average.", "The bands have a gap of 0.32 eV, against an overlap of 0.02 eV in r²SCAN with spin–orbit coupling. HSE06 was made self-consistent on a thin k-mesh, which can widen a narrow gap by about 0.05 eV.", "Within 0.3 eV of their bottom, the conduction bands have minima at the zone-boundary point k = (1, 0, −0.5) (one valley). Here k is in the reciprocal axes of the conventional cell. Valleys with a barrier of under 15 meV between them count as one.", "The undoped crystal's own electrons and holes change the coefficient by 10 μV/K or more up to 10¹⁹ per cm³ at 600 K and up to 10¹⁹ at 900 K, and the second set's often at heavier doping and lower temperature too. Those values hang on the gap, and on giving electrons and holes the same relaxation time.", "A null Seebeck coefficient at one doping is where the Fermi level would lie over 0.5 eV beyond the gap, which wasn't calculated.", "The values without an axis are for grains of all orientations side by side. In so low a symmetry the axes are the conductivity's principal ones, which are found anew at each doping and temperature. It can conduct under 5% as well along the third as it does at best, so the coefficient there is of little use, and a few carriers of the other sign can set it.", "The remaining notes are on the crystal's structure and ground state.", "Spin–orbit coupling takes the ground state's density of states at the Fermi level from 0.00 to 0.02 per eV per atom."]}, "run_times": {"this_property": ["r²SCAN+SOC single point with band energies, 6 runs (14 atoms, 64 k-points): from 24 s (bands at 6 k-points) to 68 s (bands at 67 k-points) on 16 vCPUs (AMD EPYC), summing to 5.5 min.", "Gaussian-process model of a hybrid's correction to the bands, 4 runs: 1 to 3 s each on 4 vCPUs (AMD EPYC), summing to 8 s.", "HSE06+SOC single point with band energies, 4 runs (14 atoms, 15 k-points, light settings): from 97 s (bands at 9 k-points) to 2.2 min (bands at 12 k-points) on 32 vCPUs (AMD EPYC), summing to 7.7 min.", "BoltzTraP2, band interpolation and Boltzmann transport (14 atoms, 18 bands, 241 irreducible k-points): 8 s on 4 vCPUs (AMD EPYC).", "BoltzTraP2, band interpolation and search for valleys (14 atoms, 18 bands, 241 irreducible k-points): 5 s on 4 vCPUs (AMD EPYC).", "Together these used 5.6 vCPU-hours."]}}